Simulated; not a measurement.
{"formula": "Dy2MgGe2", "space_group": "P4/mbm", "property": "surface energy and work function", "of": {"face": "(1 0 0)", "terminations": ["Mg, with Ge at 0.89 Å beneath it as cut", "Ge, with Dy at 0.40 Å beneath it as cut"]}, "method": {"name": "r²SCAN on a slab", "program": "our DFT code", "known_error": "In our r²SCAN tests, work functions were 0.2 eV too low on average and up to 0.7 (37 faces of 16 crystals), and five elements' mean surface energies within 21% of measurement; compounds' are untested."}, "notes": ["The surface stress is rough: in our test on one face of a metal, it went from 0.8 to 1.9 N/m with the mesh and the thickness.", "The slab's two sides differ, so its energy and stress are their means, and any pair of numbers is in the order of the terminations.", "The slab is bare and stoichiometric. A learned potential (PET-OMat) chose its cut and starting positions, from which r²SCAN relaxed it, with its middle held. A reconstruction may have been missed, and no other thickness was tried.", "The remaining notes are on the crystal's structure and ground state.", "Dy is calculated as trivalent, with its 4f electrons held in the core, so their moment and levels are left out. Its PAW file is pslibrary's, regenerated with an added f projector that was set by agreement with VASP."], "values": {"mean_surface_energy_J_per_m2": 1.29, "work_function_eV": [3.9, 3.89], "mean_tensile_surface_stress_averaged_over_directions_N_per_m": 0.8, "outer_atoms_move_out_from_slab_middle_A": [{"Mg": -0.04}, {"Ge": -0.11}]}, "structure": {"cell": {"a": 7.241, "c": 4.223}, "sites": [["Dy", "4g", 0.1779, 0.6779, 0], ["Mg", "2b", 0, 0, 0.5], ["Ge", "4h", 0.3774, 0.8774, 0.5]], "relaxed_in": "r²SCAN", "starting_structure": "a calculated one from the Materials Project", "slab": {"atoms": 20, "thickness_A": 14.5, "surface_cell": {"a": 4.22, "b": 7.24, "gamma": 90.0}}}, "ground_state": {"method": "r²SCAN", "program": "our DFT code", "energy_above_hull_meV_per_atom": 0, "magnetic_order_without_4f_moments": "none"}, "notes_on_the_results": {"notes": ["The cut breaks 13.1 Dy–Ge (3.06 Å), 13.1 Dy–Mg (3.40 Å), 6.5 Mg–Ge (2.87 Å), 3.3 Dy–Dy (3.64 Å) and 3.3 Ge–Ge (2.51 Å) bonds per nm², for the two new faces together.", "Another cut of this face gives 1.3 J/m²."]}, "run_times": {"this_property": ["The learned potential PET-OMat, first guess at the structure, which DFT may not use (10 atoms): 9 s on 4 vCPUs (Intel Xeon).", "The learned potential PET-OMat, screening and relaxations of candidate slabs, 4 runs (at most 112 atoms): from 34 s (1 face) to 2.7 min (12 faces) on 16 vCPUs (AMD EPYC), summing to 5.0 min.", "Our DFT code, r²SCAN relaxation in a fixed cell, 5 runs (cell with vacuum): from 33 s (20 atoms, 45 k-points, 5 steps) to 54 s (30 atoms, 36 k-points, 5 steps) on 16 vCPUs, summing to 3.8 min.", "Our DFT code, r²SCAN single point, 9 runs: from 10 s (10 atoms, 1,024 k-points) to 63 s (30 atoms, 78 k-points, cell with vacuum) on 16 vCPUs, summing to 5.9 min.", "Together these used 3.9 vCPU-hours.", "These runs were for 5 cuts of its faces together."]}}